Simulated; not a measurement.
{"formula": "YCuIn4", "space_group": "Cmcm", "property": "relaxed structure and formation energy", "method": {"name": "r²SCAN", "program": "dft", "known_error": "On alloys and other crystals with few anions or none in our tests, it missed measured formation enthalpies by 0.05 eV per atom and volumes by 1.5% on average. Its competing phases and elements may have used any of our builds. Put on one zero, their energies agreed within 0.13 meV per atom in nine of ten, but about one magnetic run in fifty ended in another state."}, "notes": ["A learned potential took the relaxation's first steps, and DFT finished it. No distortion of lower symmetry was looked for, except any that an order of spins or orbitals brings, so the crystal may be unstable against one.", "The hull is built from a list of measured and predicted phases of these elements, in the same method. Most of those were relaxed by a learned potential and then loosely by DFT, which in a few left the potential's cell as it was.", "In our tests the cohesive energies of 22 transition metals missed by 0.4 eV per atom on average, and a compound carries its elements' errors in proportion.", "The states at the Fermi level are averaged over about 0.1 eV.", "A label such as In1 counts that element's sites, in the structure's order.", "The formation energy is relative to hcp Y (ferromagnetic in r²SCAN, unlike the real metal; the moments lower that metal by about 40 meV per Y atom), fcc Cu and tetragonal In.", "Our list of phases has no other structure of this formula, so none was compared."], "values": {"formation_energy_eV_per_atom": -0.313, "energy_above_hull_meV_per_atom": 60, "cohesive_energy_eV_per_atom": 3.25, "band_gap_eV": 0.0, "states_at_fermi_level_per_eV_per_atom": 0.36, "unenhanced_sommerfeld_coefficient_mJ_per_K2_per_mol_of_atoms": 0.85, "density_g_per_cm3": 7.52, "volume_Å3_per_atom": 22.51, "magnetic_order": "none", "dimensions_of_bonding": 3, "is_polar": false, "nearest_neighbours_Å": {"Cu–In": 2.62, "In–In": 2.99, "Y–In": 3.16}, "neighbours": {"Y": "13 In at 3.16 to 3.75 Å and 2 Cu at 3.38 Å", "Cu": "7 In (2 at 2.62, 1 at 2.64 and 4 at 2.76 Å) and 2 Y at 3.38 Å", "In1": "8 In (4 at 3.10, 2 at 3.11 and 2 at 3.68 Å) and 4 Y at 3.47 Å [distorted cuboctahedron]", "In2": "1 Cu at 2.64 Å, 8 In (4 at 3.10 and 4 at 3.26 Å) and 3 Y (1 at 3.16 and 2 at 3.75 Å) [cuboctahedron]", "In3": "3 Cu (1 at 2.62 and 2 at 2.76 Å), 6 In at 2.99 to 3.26 Å and 3 Y (2 at 3.29 and 1 at 3.64 Å)"}, "lowest_mixture_of_other_formulas": [{"formula": "YIn3", "space_group": "Pm-3m", "share_of_atoms": 0.593, "formation_energy_eV_per_atom": -0.528, "structure_is_from": "the Materials Project"}, {"formula": "YCu6In6", "space_group": "Immm", "share_of_atoms": 0.241, "formation_energy_eV_per_atom": -0.194, "structure_is_from": "the Materials Project"}, {"formula": "CuIn2", "space_group": "Fm-3m", "share_of_atoms": 0.167, "formation_energy_eV_per_atom": -0.078, "structure_is_by_analogy": true}], "energy_above_that_mixture_meV_per_atom": 60}, "structure": {"cell": {"a": 4.385, "b": 16.758, "c": 7.35}, "sites": [["Y", "4c", 0, 0.3828, 0.25], ["Cu", "4c", 0, 0.7291, 0.25], ["In", "4a", 0, 0, 0], ["In", "4c", 0, 0.5716, 0.25], ["In", "8f", 0, 0.1845, 0.0469]], "relaxed_in": "r²SCAN", "before_relaxation": {"source": "a calculated one from the Alexandria database", "space_group": "Cmcm", "cell": {"a": 4.409, "b": 16.874, "c": 7.51}, "sites": [["Y", "4c", 0, 0.3794, 0.25], ["Cu", "4c", 0, 0.7281, 0.25], ["In", "4a", 0, 0, 0], ["In", "4c", 0, 0.5691, 0.25], ["In", "8f", 0, 0.184, 0.0457]]}}, "notes_on_the_results": {"notes": ["No lower state came from starting with parallel or opposed spins."]}, "run_times": {"relaxation_and_ground_state": ["The learned potential PET-MAD, first guess at the structure, which DFT may not use (12 atoms): 15 s on 4 vCPUs (AMD EPYC).", "r²SCAN single point, 6 runs (12 atoms): from 11 s (40 k-points, spin-polarised) to 35 s (144 k-points, spin-polarised, light settings) on 4 vCPUs (AMD EPYC), summing to 2.1 min.", "r²SCAN single point, 5 runs: from 16 s (12 atoms, 360 k-points) to 27 s (24 atoms, 72 k-points, spin-polarised, light settings) on 16 vCPUs, summing to 1.9 min.", "r²SCAN relaxation, 2 runs (12 atoms, 5 steps): 13 s (160 k-points) and 27 s (360 k-points) on 16 vCPUs (AMD EPYC).", "r²SCAN single point with band energies (12 atoms, 162 k-points, bands at 166 k-points): 15 s on 16 vCPUs (AMD EPYC).", "Together these used 54 vCPU-minutes."]}}